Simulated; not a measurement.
{"formula": "RbCr5S8", "space_group": "C2/m", "property": "band gap", "method": {"name": "HSE06, without phonons or spin–orbit coupling", "program": "dft", "known_error": "In our tests on 44 magnetic insulators of 3d metals, HSE06 missed the measured gap, mostly an edge of absorption, by 0.7 eV on average, and was usually too wide."}, "notes": ["Whether the gap is direct is judged in the zone of the magnetic cell, which is twice as large as the crystal's primitive cell and folds its bands.", "HSE06 can open a false gap in a magnetic chalcogenide, pnictide or intermetallic compound of V, Cr, Fe, Co or Ni that is really a metal, or make a real gap far too wide: in one of our tests three times the measured one.", "The remaining notes are on the crystal's structure and ground state.", "r²SCAN can choose the wrong magnetic order, or give one to a crystal that really has none."], "values": {"band_gap_eV": 2.04, "gap_type": "direct", "least_direct_gap_eV": 2.04}, "structure": {"cell": {"a": 18.008, "b": 3.501, "c": 8.736, "beta": 105.38}, "sites": [["Rb", "2a", 0, 0, 0], ["Cr", "2d", 0, 0.5, 0.5], ["Cr", "4i", 0.1607, 0, 0.481], ["Cr", "4i", 0.2051, 0, 0.8331], ["S", "4i", 0.0761, 0, 0.6496], ["S", "4i", 0.2605, 0, 0.3414], ["S", "4i", 0.3281, 0, 0.015], ["S", "4i", 0.4126, 0, 0.6665]], "relaxed_in": "r²SCAN", "starting_structure": "a measured one from the Crystallography Open Database"}, "ground_state": {"method": "r²SCAN", "program": "dft", "energy_above_hull_meV_per_atom": 0, "band_gap_eV": 1.21, "magnetic_order": "antiferromagnetic"}, "run_times": {"this_property": ["HSE06 single point with band energies (28 atoms, 24 k-points, bands at 3 k-points, spin-polarised): 1.8 min on 32 vCPUs (Intel Xeon)."]}}